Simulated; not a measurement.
{"subject": "A step of wet etching: the Si–O bond of Si(CH₃)(OH)₂–OSiH₃, attacked in water by H₃O⁺ (hydrolysis), with 2 further water molecules", "context": "The cluster is a free molecule that stands for one site of a low-k organosilicate, with no lattice to hold it. The etchant is met in acid baths. Clusters and etchants are crossed systematically, so this needn't be a workable etch, and one step's rate isn't a film's etch rate.", "cluster_smiles": "C[Si:1](O)(O)[O:2][SiH3]", "etchant_smiles": "[OH3+:3]", "numbered_atoms": "1 is the centre, 2 leaves it, and 3 or an atom like it attacks. Protons on N, O, S and halogens are free to move, so the names are of the starting forms.", "total_charge": 1, "method": {"search": "A learned potential (OrbMol-v2), with a correction for the solvent that we fitted to DFT, searched at random for the complexes, intermediates and saddles, with protons passing directly or by way of the other molecules. It kept only paths on which the named etchant breaks the named bond, though a water may bind the centre too, and which leave the cluster's other bonds whole. So an attack by another of the molecules, on another bond or on a capping group may be faster. Most of that search ran on a quicker network that we taught to copy the potential, which then refined the lowest. All structures are closed shells, so no path by way of radicals, or of the solid's own electrons and holes, was searched.", "structures_and_vibrations": "B3LYP-D4 in PySCF, in a C-PCM continuum of water with SMD's radii (but at least 2 Å for metals), then converged the lowest candidates, followed each saddle downhill to both its ends by relaxations in short steps, and gave the vibrations, by differences of its forces. Its basis is def2-SVP on H to F, and def2-TZVP on heavier atoms without the main groups' f functions, with diffuse functions on N, chalcogens and halogens. Every structure, vibration and energy here is from DFT or beyond. ", "energies": "Final energies are single points by PySCF, in the def2-TZVPD basis with density fitting, in SMD's continuum of water at 25 °C, with SMD18's radii for Br and I and at least 2 Å for each metal. Elements past Kr have def2's scalar-relativistic core potentials, and there is no other relativity, no spin–orbit coupling and no counterpoise correction. The second continuum is C-PCM, with 1.2 times the van der Waals radii (1.32 Å for H, and at least 2.4 Å for metals) and no surface tensions. The values in a vacuum are on the same structures. There most ions with two or more negative charges don't bind their last electrons, which only the basis holds in. CCSD(T) is a composite estimate of its basis limit in a vacuum, with ωB97M-V's solvation energy added: Hartree–Fock in quadruple zeta, MP2's correlation extrapolated from triple and quadruple zeta (both by PySCF), and Psi4's DLPNO-CCSD(T) less its local MP2 in triple zeta, with its normal cut-offs, but for a tight one on pairs and looser ones on triples. The bases are jun-cc-pV(n+d)Z for H, B to F and Al to Cl, cc-pwCVnZ for the d block, and aug-cc-pwCVnZ less its highest diffuse shell for the heavier p block, with core potentials from Cu on. The d block's outer cores and the heavier p block's d shells are correlated, and other cores are frozen. On 14 small reactions of ours, the local approximation was 0.014 eV (0.6% of their mean size) from canonical CCSD(T) on average, and at most 0.04 eV (3%), and bound every complex a little too weakly.", "charges_and_bond_orders": "Charges, Wiberg's bond orders (both in intrinsic atomic orbitals) and frontier levels are ωB97M-V's in SMD. Atoms are numbered by their lines in that point's own structure, and angles are in degrees.", "free_energies": "A free energy adds to each method's energy the zero-point and thermal terms of a rigid rotor and harmonic oscillator, with Grimme's free-rotor entropy for soft modes, at 1 mol/L. Each state is the lowest arrangement that was found for it, with no symmetry number or entropy of conformers, so values are for one bond. Changes of conformer and of hydrogen bonds, the moves of protons away from an intermediate's centre or within the reactants' and products' complexes, and a metal's uptake of water are all taken to be fast.", "barriers_and_rates": "The barrier is the largest rise in free energy along the path, from the separate reactants, their complex, or any intermediate that is reached before that rise's top. B3LYP-D4, with estimated thermal terms, judges which minima off the path are so reached. But where such a minimum seemed deep enough to raise the barrier, and its way in lay within about 30 kJ/mol of that top, ωB97M-V at 25 °C settles it for all methods. Every method's barrier is along the path that is lowest by ωB97M-V, which needn't be its own lowest. Rates are Eyring's, with no tunnelling or recrossing. The continuum is that of pure water at 25 °C at every temperature, which is a rough stand-in for a hot or concentrated bath, and its own entropy is counted in the energy. Bringing molecules together costs a gas's entropy here, so a barrier from the separate reactants probably grows too fast with temperature, by roughly 15 kJ/mol in 100 K, and these rates give no reliable activation energy."}, "known_errors": "These calculations missed their check against measurements, in every method. On 31 measured rates of molecules in water, ωB97M-V's barriers are 13 kJ/mol (17%) off on average, which is over a hundredfold in rate. It orders 49 of 53 clearly different pairs of molecules' rates rightly, but its differences are about as far off as the measured ones are large. Against 19 etch rates of Si, Ge and their compounds, each taken as one site's barrier, it's 27 kJ/mol (30%) off, and orders only 16 of 21 clear pairs rightly, so it doesn't predict selectivities. Its 22 activation energies are 30 kJ/mol (51%) too low on average. No molecule tested an oxidation, fluoride's attack on Si, or any bond of Si or Ge but Si–O, and nothing tested HfO₂, ZrO₂, a low-k film or any III–V compound but AlN. For Si–O bonds, ωB97M-V's barriers are 13 kJ/mol (19%) too high on average for four methylsiloxanes with H₃O⁺ and OH⁻, but 30 (30%) too low against six etch rates of silica. H₃O⁺ has to stay beside the bond, and one of its own few waters attacks, so its barrier is probably higher than in a bath. Water's own path also runs in such a bath, so a barrier above water's doesn't mean that this etchant slows the step. In our own tests, three new searches in place of the one, with an earlier and less thorough way of following them up, moved 102 barriers by 4 kJ/mol (6%) on average, 13 of them by over 10, and by at most 26. Converging and vibrating the structures again in a triple-zeta basis on every atom moved 21 smaller cases' barriers by 1.2 kJ/mol (1.4%) on average, and by at most 4. The forces leave out the grid's response. Adding it, on a finer grid, moved 34 structures' free energies by 0.3 kJ/mol on average (0.4% of a typical barrier), and by at most 3.", "separate_reactants": {"about": "The zero of every level is the cluster alone at 1 mol/L, and the etchant together with its waters at 1 mol/L, each in the continuum.", "cluster": {"centre": "Si2", "centre's_charge": 1.86, "centre's_neighbours": [{"atoms": "Si2–O5", "group": "O(Si), which leaves", "length_ang": 1.635, "bond_order": 0.72, "charge": -1.02, "hydrogen_bonds_accepted": 0}, {"atoms": "Si2–C1", "group": "CH₃", "length_ang": 1.839, "bond_order": 0.8, "charge": -0.94, "angle_from_the_leaving_atom": 112}, {"atoms": "Si2–O3", "group": "OH", "length_ang": 1.648, "bond_order": 0.75, "charge": -0.91, "hydrogen_bonds_accepted": 0, "angle_from_the_leaving_atom": 110}, {"atoms": "Si2–O4", "group": "OH", "length_ang": 1.653, "bond_order": 0.74, "charge": -0.92, "hydrogen_bonds_accepted": 0, "angle_from_the_leaving_atom": 104}], "highest_filled_eV": -10.98, "lowest_empty_eV": 0.73}, "etchant_with_its_waters": {"molecules": "H₃O⁺ + 2 H₂O", "highest_filled_eV": -12.399}}, "mechanism": "associative: the centre takes a new group, and the bond breaks afterwards", "lowest_path_found": [{"point": "the reactants' complex", "molecules": "Si₂CH₈O₃ + H₃O⁺ + 2 H₂O", "free_energy_at_25_C_kJ_per_mol": {"ωB97M-V": 22.7, "PBE0-D3(BJ)": 14.3, "r²SCAN-D4": 16.5, "LC-ωPBE-D3(BJ)": 20.5, "CCSD(T)": 25.3, "ωB97M-V in C-PCM": 19.5}, "energy_without_thermal_terms_by_ωB97M-V_kJ_per_mol": -35.4, "centre": "Si2", "centre's_charge": 1.86, "centre's_neighbours": [{"atoms": "Si2–O5", "group": "O(Si), which leaves", "length_ang": 1.625, "bond_order": 0.74, "charge": -1.01, "hydrogen_bonds_accepted": 0}, {"atoms": "Si2–C1", "group": "CH₃", "length_ang": 1.837, "bond_order": 0.82, "charge": -0.94, "angle_from_the_leaving_atom": 111}, {"atoms": "Si2–O3", "group": "OH", "length_ang": 1.659, "bond_order": 0.71, "charge": -0.88, "hydrogen_bonds_accepted": 1, "angle_from_the_leaving_atom": 110}, {"atoms": "Si2–O4", "group": "OH", "length_ang": 1.654, "bond_order": 0.72, "charge": -0.87, "hydrogen_bonds_accepted": 1, "angle_from_the_leaving_atom": 104}]}, {"point": "saddle 1", "what": "Between the two ends of its descents, Si2–O7 forms and H19 moves from O8 to O5.", "unstable_mode_per_cm": "87i", "that_mode_mostly_changes": ["Si2–O7"], "free_energy_at_25_C_kJ_per_mol": {"ωB97M-V": 79.4, "PBE0-D3(BJ)": 84.5, "r²SCAN-D4": 83.9, "LC-ωPBE-D3(BJ)": 83.8, "CCSD(T)": 82.6, "ωB97M-V in C-PCM": 71.2}, "energy_without_thermal_terms_by_ωB97M-V_kJ_per_mol": 22.9, "centre": "Si2", "centre's_charge": 1.8, "centre's_neighbours": [{"atoms": "Si2–O5", "group": "OH(Si), which leaves", "length_ang": 1.809, "bond_order": 0.46, "charge": -0.84, "hydrogen_bonds_accepted": 0}, {"atoms": "Si2–C1", "group": "CH₃", "length_ang": 1.849, "bond_order": 0.81, "charge": -0.93, "angle_from_the_leaving_atom": 100}, {"atoms": "Si2–O3", "group": "OH", "length_ang": 1.637, "bond_order": 0.79, "charge": -0.91, "hydrogen_bonds_accepted": 0, "angle_from_the_leaving_atom": 94}, {"atoms": "Si2–O4", "group": "OH", "length_ang": 1.648, "bond_order": 0.75, "charge": -0.89, "hydrogen_bonds_accepted": 0, "angle_from_the_leaving_atom": 89}, {"atoms": "Si2–O7", "group": "OH₂", "length_ang": 2.243, "bond_order": 0.23, "charge": -0.72, "hydrogen_bonds_accepted": 0, "angle_from_the_leaving_atom": 172}], "other_changing_bonds": [{"atoms": "O5–H19", "length_ang": 1.063, "bond_order": 0.58}, {"atoms": "O8–H19", "length_ang": 1.425, "bond_order": 0.24}]}, {"point": "intermediate 1", "what": "an adduct", "molecules": "Si₂CH₁₁O₄⁺ + 2 H₂O", "free_energy_at_25_C_kJ_per_mol": {"ωB97M-V": 72.9, "PBE0-D3(BJ)": 77.2, "r²SCAN-D4": 77.0, "LC-ωPBE-D3(BJ)": 74.7, "CCSD(T)": 75.6, "ωB97M-V in C-PCM": 66.9}, "energy_without_thermal_terms_by_ωB97M-V_kJ_per_mol": 18.4, "centre": "Si2", "centre's_charge": 1.8, "centre's_neighbours": [{"atoms": "Si2–O5", "group": "OH(Si), which leaves", "length_ang": 1.917, "bond_order": 0.38, "charge": -0.84, "hydrogen_bonds_accepted": 0}, {"atoms": "Si2–C1", "group": "CH₃", "length_ang": 1.854, "bond_order": 0.8, "charge": -0.93, "angle_from_the_leaving_atom": 92}, {"atoms": "Si2–O3", "group": "OH", "length_ang": 1.656, "bond_order": 0.73, "charge": -0.89, "hydrogen_bonds_accepted": 0, "angle_from_the_leaving_atom": 85}, {"atoms": "Si2–O4", "group": "OH", "length_ang": 1.657, "bond_order": 0.75, "charge": -0.91, "hydrogen_bonds_accepted": 0, "angle_from_the_leaving_atom": 91}, {"atoms": "Si2–O7", "group": "OH₂", "length_ang": 1.914, "bond_order": 0.4, "charge": -0.7, "hydrogen_bonds_accepted": 0, "angle_from_the_leaving_atom": 174}], "imaginary_modes_counted_as_real_per_cm": ["21i"]}, {"point": "saddle 2", "what": "Between the two ends of its descents, Si2–O5 breaks and H19 moves from O7 to O9.", "unstable_mode_per_cm": "157i", "that_mode_mostly_changes": ["O9–H19", "Si2–O5", "O7–H19"], "free_energy_at_25_C_kJ_per_mol": {"ωB97M-V": 86.8, "PBE0-D3(BJ)": 88.5, "r²SCAN-D4": 87.4, "LC-ωPBE-D3(BJ)": 89.8, "CCSD(T)": 92.3, "ωB97M-V in C-PCM": 81.1}, "energy_without_thermal_terms_by_ωB97M-V_kJ_per_mol": 28.0, "centre": "Si2", "centre's_charge": 1.81, "centre's_neighbours": [{"atoms": "Si2–O5", "group": "OH(Si), which leaves", "length_ang": 2.211, "bond_order": 0.22, "charge": -0.83, "hydrogen_bonds_accepted": 0}, {"atoms": "Si2–C1", "group": "CH₃", "length_ang": 1.845, "bond_order": 0.82, "charge": -0.93, "angle_from_the_leaving_atom": 86}, {"atoms": "Si2–O3", "group": "OH", "length_ang": 1.656, "bond_order": 0.73, "charge": -0.88, "hydrogen_bonds_accepted": 1, "angle_from_the_leaving_atom": 85}, {"atoms": "Si2–O4", "group": "OH", "length_ang": 1.646, "bond_order": 0.76, "charge": -0.88, "hydrogen_bonds_accepted": 0, "angle_from_the_leaving_atom": 79}, {"atoms": "Si2–O7", "group": "OH₂", "length_ang": 1.791, "bond_order": 0.51, "charge": -0.73, "hydrogen_bonds_accepted": 0, "angle_from_the_leaving_atom": 175}], "other_changing_bonds": [{"atoms": "O7–H19", "length_ang": 1.115, "bond_order": 0.51}, {"atoms": "O9–H19", "length_ang": 1.331, "bond_order": 0.32}]}, {"point": "the products' complex", "molecules": "SiCH₆O₃ + SiH₄O + H₃O⁺ + H₂O", "energy_without_thermal_terms_by_ωB97M-V_kJ_per_mol": -15.1, "centre": "Si2", "centre's_charge": 1.86, "centre's_neighbours": [{"atoms": "Si2–O5", "group": "OH(Si), which leaves", "length_ang": 3.797, "bond_order": 0, "charge": -0.87, "hydrogen_bonds_accepted": 1}, {"atoms": "Si2–C1", "group": "CH₃", "length_ang": 1.835, "bond_order": 0.83, "charge": -0.94}, {"atoms": "Si2–O3", "group": "OH", "length_ang": 1.655, "bond_order": 0.72, "charge": -0.87, "hydrogen_bonds_accepted": 1}, {"atoms": "Si2–O4", "group": "OH", "length_ang": 1.66, "bond_order": 0.71, "charge": -0.87, "hydrogen_bonds_accepted": 1}, {"atoms": "Si2–O8", "group": "OH", "length_ang": 1.651, "bond_order": 0.73, "charge": -0.88, "hydrogen_bonds_accepted": 1}]}], "barrier": {"range_over_the_methods_kJ_per_mol": 11.2, "that_range_as_percent_of_ωB97M-V's_barrier": 13, "by_ωB97M-V_it_runs": "from the separate reactants to saddle 2", "its_parts_by_ωB97M-V_kJ_per_mol": {"energy_in_a_vacuum": -37.9, "the_continuum": 66.0, "zero_point_energy": 6.3, "thermal_enthalpy": -2.4, "minus_T_times_entropy": 54.8}, "the_same_rise_by_the_structures'_B3LYP-D4_kJ_per_mol": 97.8}, "rates": [{"celsius": 25, "barrier_by_ωB97M-V_kJ_per_mol": 86.8, "log10_of_the_rate_per_second_with_1_mol_per_L_of_etchant": {"ωB97M-V": -2.4, "PBE0-D3(BJ)": -2.7, "r²SCAN-D4": -2.5, "LC-ωPBE-D3(BJ)": -2.9, "CCSD(T)": -3.4, "ωB97M-V in C-PCM": -1.4}, "log10_of_the_dilute_rate_constant_from_the_separate_reactants_by_ωB97M-V_L_per_mol_s": -2.4}, {"celsius": 80, "barrier_by_ωB97M-V_kJ_per_mol": 96.7, "log10_of_the_rate_per_second_with_1_mol_per_L_of_etchant": {"ωB97M-V": -1.4, "PBE0-D3(BJ)": -1.7, "r²SCAN-D4": -1.5, "LC-ωPBE-D3(BJ)": -1.9, "CCSD(T)": -2.3, "ωB97M-V in C-PCM": -0.6}}, {"celsius": 160, "barrier_by_ωB97M-V_kJ_per_mol": 111.0, "log10_of_the_rate_per_second_with_1_mol_per_L_of_etchant": {"ωB97M-V": -0.4, "PBE0-D3(BJ)": -0.6, "r²SCAN-D4": -0.5, "LC-ωPBE-D3(BJ)": -0.8, "CCSD(T)": -1.1, "ωB97M-V in C-PCM": 0.3}}], "net_reaction": {"about": "That bond's reaction with the neutral reagent, between separate molecules in the continuum with no explicit water, each at 1 mol/L but for water, which is pure. Against eight measured equilibria, ωB97M-V's net reactions are 28 kJ/mol (109%) too favourable for the four in which HF replaces a borate's OH, and 6 (47%) off on average for the rest.", "smiles": "C[Si](O)(O)O[SiH3] + O >> C[Si](O)(O)O + O[SiH3]", "free_energy_at_25_C_kJ_per_mol": {"ωB97M-V": 4.8, "PBE0-D3(BJ)": 5.0, "r²SCAN-D4": 4.0, "LC-ωPBE-D3(BJ)": 6.6, "CCSD(T)": 6.9, "ωB97M-V in C-PCM": 5.6}, "energy_without_thermal_terms_by_ωB97M-V_kJ_per_mol": 19.6}, "other_saddles_or_held_points": {"about": "These are the structures' own B3LYP-D4 energies, with no thermal terms, above the reactants' complex. None is on the paths above.", "list": [{"between": ["the reactants' complex", "the products' complex"], "is_a_saddle": true, "energy_kJ_per_mol": 95.9, "changing_bonds_ang": ["Si–O 2.37", "Si–O 1.87"]}]}, "starts_in_the_search": 9369, "series": ["Si–OSiH₃, with OH or CH₃ on the centre, in which what changes is the number of CH₃ groups on the centre", "Si(OH)₂R–OSiH₃, in which what changes is the group R on the centre", "Si(CH₃)(OH)₂–OSiH₃ with each etchant"], "structures_ang": {"the separate cluster": ["C -0.397 -0.706 -1.971", "Si 0.187 -0.639 -0.228", "O 1.637 -1.423 -0.179", "O -0.876 -1.294 0.856", "O 0.368 0.902 0.288", "Si 0.000 2.008 1.450", "H -0.552 -1.749 -2.290", "H -1.351 -0.166 -2.078", "H 0.341 -0.245 -2.646", "H 2.095 -1.509 0.671", "H -1.137 -2.221 0.750", "H 0.542 1.575 2.761", "H 0.614 3.298 1.059", "H -1.471 2.168 1.558"], "the reactants' complex": ["C 1.422 -1.682 -2.564", "Si 0.611 -0.697 -1.243", "O 0.828 0.933 -1.460", "O -1.030 -0.897 -1.174", "O 1.134 -1.142 0.230", "Si 1.423 -0.834 1.822", "O -2.403 -0.591 1.152", "O -0.443 2.795 0.074", "O -1.680 1.674 1.937", "H 1.277 -2.760 -2.386", "H 1.000 -1.432 -3.550", "H 2.504 -1.478 -2.589", "H 1.703 1.263 -1.719", "H -1.571 -0.682 -1.949", "H 2.752 -1.386 2.170", "H 1.403 0.628 2.068", "H 0.378 -1.490 2.642", "H -1.923 -0.770 0.305", "H -2.143 -1.302 1.759", "H -1.151 2.137 1.149", "H -1.058 3.278 -0.501", "H 0.012 2.137 -0.511", "H -1.080 1.596 2.700", "H -1.963 0.701 1.638"], "saddle 1": ["C -1.215 1.373 0.094", "Si 0.327 0.353 0.102", "O 0.256 -1.171 0.696", "O 1.799 1.060 -0.121", "O 0.350 -0.188 -1.624", "Si 1.601 -0.004 -2.777", "O 0.625 1.018 2.224", "O -1.668 -1.434 -2.378", "O -0.271 -1.238 3.420", "H -0.964 2.442 0.189", "H -1.864 1.101 0.940", "H -1.779 1.235 -0.840", "H 0.054 -1.314 1.647", "H 2.234 1.440 0.656", "H 1.815 1.432 -3.030", "H 1.063 -0.681 -3.975", "H 2.817 -0.676 -2.286", "H 0.230 1.873 2.460", "H -0.514 -0.722 -1.937", "H 0.269 0.360 2.869", "H -2.473 -0.909 -2.233", "H -1.795 -2.249 -1.863", "H -1.183 -1.362 3.730", "H 0.285 -1.740 4.037"], "intermediate 1": ["C 0.494 0.603 1.326", "Si 0.426 0.198 -0.481", "O 1.618 -0.685 -1.220", "O -0.875 0.683 -1.384", "O -0.381 -1.508 -0.143", "Si 0.302 -3.038 -0.425", "O 1.318 1.819 -0.971", "O -2.620 -1.363 1.056", "O 0.380 4.030 -0.018", "H 0.806 1.636 1.530", "H -0.492 0.438 1.787", "H 1.205 -0.078 1.822", "H 2.434 -0.242 -1.492", "H -1.590 0.040 -1.501", "H -0.697 -3.979 0.129", "H 0.466 -3.258 -1.873", "H 1.579 -3.158 0.304", "H 0.951 2.688 -0.580", "H -1.287 -1.482 0.350", "H 1.438 1.974 -1.925", "H -3.296 -1.933 0.655", "H -2.566 -1.649 1.983", "H -0.515 3.907 0.340", "H 0.904 4.359 0.731"], "saddle 2": ["C -0.164 -1.443 -0.951", "Si 0.476 0.094 -0.154", "O -0.567 0.993 0.765", "O 1.798 0.883 -0.735", "O -0.394 1.183 -1.871", "Si 0.481 2.137 -2.962", "O 1.286 -0.675 1.246", "O -1.999 -0.378 2.767", "O -0.024 -2.149 2.689", "H 0.428 -1.671 -1.851", "H -1.213 -1.320 -1.259", "H -0.099 -2.302 -0.268", "H -1.111 1.645 0.297", "H 2.670 0.687 -0.361", "H 1.527 1.329 -3.622", "H -0.507 2.601 -3.962", "H 1.057 3.283 -2.234", "H -1.603 0.176 2.057", "H 0.725 -1.371 1.912", "H 1.832 -0.107 1.819", "H -0.841 -1.586 2.834", "H -2.853 -0.673 2.414", "H 0.393 -2.260 3.559", "H -1.294 0.923 -2.128"], "the products' complex": ["C 2.992 1.254 1.254", "Si 1.464 0.720 0.389", "O 0.171 0.523 1.404", "O 1.621 -0.740 -0.386", "O -1.980 -0.877 0.470", "Si -3.235 -1.496 1.375", "O -0.707 0.786 -2.810", "O 0.957 1.755 -0.793", "O -0.630 -1.450 -1.640", "H 3.240 0.557 2.071", "H 2.859 2.260 1.683", "H 3.840 1.285 0.552", "H 0.337 0.229 2.315", "H 2.426 -0.917 -0.898", "H -2.716 -2.351 2.470", "H -4.046 -2.296 0.433", "H -4.042 -0.395 1.953", "H -0.093 1.252 -2.193", "H -0.279 0.814 -3.680", "H -1.270 -0.332 0.896", "H 0.808 2.689 -0.573", "H 0.276 -1.358 -1.218", "H -1.276 -1.329 -0.859", "H -0.718 -0.584 -2.216"]}, "run_times": ["search by a learned potential (OrbMol-v2) plus a model of solvation (24 atoms): 480 s on 32 vCPUs (AMD EPYC).", "convergence of saddles, with the descents to their ends, by B3LYP-D4 in C-PCM water, in PySCF, 3 runs (24 atoms): 496 to 711 s each on 8 vCPUs (AMD EPYC, Intel Xeon).", "relaxation of the lowest candidates by B3LYP-D4 in C-PCM water, in PySCF, 4 runs (24 atoms): 138 to 457 s each on 8 vCPUs (AMD EPYC, Intel Xeon).", "vibrations by B3LYP-D4 in C-PCM water, in PySCF, 5 runs (24 atoms): 446 to 565 s each on 16 vCPUs (AMD EPYC, Intel Xeon).", "def2-TZVPD single points in PySCF, in four functionals in SMD water, and in ωB97M-V also in C-PCM and a vacuum, 11 runs (3 to 24 atoms): 18 to 656 s each on 4 vCPUs (AMD EPYC, Intel Xeon).", "search by a learned potential (OrbMol-v2) plus a model of solvation, 3 runs (10 to 14 atoms): 84 to 163 s each on 16 vCPUs (AMD EPYC, Intel Xeon).", "relaxation of the lowest candidates by B3LYP-D4 in C-PCM water, in PySCF, 5 runs (3 to 14 atoms): 17 to 193 s each on 4 vCPUs (AMD EPYC, Intel Xeon).", "vibrations by B3LYP-D4 in C-PCM water, in PySCF, 5 runs (3 to 14 atoms): 7 to 393 s each on 4 vCPUs (AMD EPYC).", "search by a learned potential (OrbMol-v2) plus a model of solvation, 2 runs (3 to 6 atoms): 10 to 18 s each on 4 vCPUs (AMD EPYC)."]}